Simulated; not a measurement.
{"formula": "GaAlAs2", "space_group": "R3m", "property": "orbital make-up of the electronic states", "method": {"name": "r²SCAN, with Löwdin's projections of the states", "program": "our DFT code", "known_error": "In our tests on 61 crystals, our DFT code and VASP agreed within 0.05 eV on a centre and 1 point on a share nine times in ten, but another choice of orbitals often changes a share by 10 to 60% of itself, and typically moves a centre by 0.1 eV, or by 0.3 for an early metal's d and 0.7 for a metal's p."}, "notes": ["Our DFT code projects the states on free atoms' orbitals, made orthogonal by Löwdin's method, and our own script averages over energy, so counts and shares are approximate.", "A shell's centre is the mean energy of the middle 80% of its filled states, over all its element's atoms, and its marks are the means around their 10% and 90% points. Its count includes its share of the bonds, so a formally empty shell has one too.", "Energies are from the valence-band top, and states are counted down to −17 eV. A shell may have gaps between its marks, so its centre is a mean and needn't be a level. Weight in a distant band can pull a mark far out, and the centre too.", "The shares of the highest filled and the lowest empty state are means over any states that are degenerate with them. Those within 0.3 eV can differ, since a flatter band nearby can outweigh that state.", "The rest of the states lies in shells that aren't named, such as most elements' outer s, or in no orbital, as between the atoms.", "The remaining notes are on the crystal's structure and ground state.", "The gap in r²SCAN is typically 20 to 30% too narrow, by our tests."], "caution": "Some of these results are doubtful; see the notes after them.", "values": {"filled_shells": {"Ga 4s": {"electrons_per_atom": 1.1, "centre_eV": -6.78, "lower_mark_eV": -11.7, "upper_mark_eV": -3.6}, "Ga 4p": {"electrons_per_atom": 1.8, "centre_eV": null, "lower_mark_eV": null, "upper_mark_eV": -1.2}, "Al 3p": {"electrons_per_atom": 1.7, "centre_eV": null, "lower_mark_eV": null, "upper_mark_eV": -1.3}, "As 4s": {"electrons_per_atom": 1.4, "centre_eV": -10.87, "lower_mark_eV": -12.0, "upper_mark_eV": -7.1}, "As 4p": {"electrons_per_atom": 3.8, "centre_eV": -2.77, "lower_mark_eV": -5.8, "upper_mark_eV": -0.9}}, "shares_within_0.3_eV_of_the_valence_band_top_percent": {"As 4p": 84, "Ga 4p": 9, "Al 3p": 4, "the rest": 2}, "shares_within_0.3_eV_of_the_conduction_band_bottom_percent": {"Ga 4s": 43, "As 4s": 29, "As 4p": 12, "Al 3p": 6, "Ga 4p": 6, "the rest": 3}, "shares_of_the_highest_filled_state_percent": {"As 4p": 87, "Ga 4p": 8, "Al 3p": 2, "the rest": 2}, "shares_of_the_lowest_empty_state_percent": {"Ga 4s": 48, "As 4s": 33, "Al 3p": 6, "As 4p": 5, "Ga 4p": 4, "the rest": 4}}, "structure": {"cell": {"a": 4.012, "c": 19.652}, "sites": [["Ga", "3a", 0, 0, 0], ["Al", "3a", 0, 0, 0.4995], ["As", "3a", 0, 0, 0.125], ["As", "3a", 0, 0, 0.6247]], "relaxed_in": "r²SCAN", "starting_structure": "a calculated one from the Materials Project"}, "ground_state": {"method": "r²SCAN", "program": "our DFT code", "energy_above_hull_meV_per_atom": 3, "magnetic_order": "none"}, "notes_on_the_results": {"notes": ["Part of Ga 4p lies far down, among the s bands, which pull its lower mark down to −11.1 eV, and can pull its centre too, which comes out at −4.28 eV, so neither is given as a value.", "Part of Al 3p lies far down, among the s bands, which pull its lower mark down to −11.2 eV, and can pull its centre too, which comes out at −4.51 eV, so neither is given as a value.", "At the conduction-band bottom the band is so light that few k-points lie near it, so the shares within 0.3 eV of it may be off by 10 points."]}, "run_times": {"this_property": ["Our DFT code, r²SCAN single point with density of states (4 atoms, 8×8×8 k-mesh, 16×16×16 k-mesh for the density of states): 45 s on 4 vCPUs (Intel Xeon)."]}}